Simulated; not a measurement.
{"formula": "Sr2GdNbO6", "space_group": "P2_1/c", "property": "Bader charges", "method": {"name": "r²SCAN, with Bader's analysis of the density", "program": "our DFT code", "known_error": "In our tests on over 100 crystals, our DFT code's and VASP's mean charges of an element differed by 0.01 e in the median, and by about 0.3 e at most, in perchlorates, where our DFT code's match a calculation with all the electrons."}, "notes": ["A Bader charge is not an oxidation state: in a salt it's usually smaller, and in an alloy it also counts how the atoms share the space.", "Our own script averages the atoms' charges, and gives any maximum of the density on a bond between two like atoms of a non-metal or metalloid to those atoms.", "The remaining notes are on the crystal's structure and ground state.", "In a wide-gap oxide of Ti, V, Nb, Ta, Mo or W, the gap in r²SCAN is typically 0 to 15% below the measured edge of absorption, by our tests.", "r²SCAN can choose the wrong magnetic order, or give one to a crystal that really has none."], "caution": "The crystal's structure or ground state is in some doubt; see the notes after the results.", "values": {"mean_charges_e": {"Sr": 1.62, "Gd": 2.12, "Nb": 2.87, "O": -1.37}, "mean_basin_volumes_Å3": {"Sr": 16.6, "Gd": 14.1, "Nb": 8.9, "O": 14.5}}, "structure": {"cell": {"a": 5.83, "b": 5.935, "c": 10.116, "beta": 124.95}, "sites": [["Sr", "4e", 0.2592, 0.0407, 0.7494], ["Gd", "2a", 0, 0, 0], ["Nb", "2d", 0.5, 0, 0.5], ["O", "4e", 0.1809, 0.0283, 0.2678], ["O", "4e", 0.2696, 0.6927, 0.0438], ["O", "4e", 0.3593, 0.2255, 0.0488]], "relaxed_in": "r²SCAN", "starting_structure": "a calculated one from the Open Quantum Materials Database"}, "ground_state": {"method": "r²SCAN", "program": "our DFT code", "energy_above_hull_meV_per_atom": 0, "magnetic_order": "ferromagnetic", "kind_of_order_is_decided_in_this_method": false}, "notes_on_the_results": {"notes": ["The remaining notes are on the crystal's structure and ground state.", "Learned potentials relaxed some other structures of this formula and put them higher, and DFT didn't calculate them, so one may still be lower.", "The magnetic order is undecided, since the lowest states are too close to rank with confidence.", "The gap depends on the order: in r²SCAN and on the same k-points, another state, with opposed spins and no net moment, has a gap that is 0.17 eV wider."]}, "run_times": {"this_property": ["Our DFT code, r²SCAN single point with Bader charges (20 atoms, 160 k-points, spin-polarised): 58 s on 16 vCPUs (AMD EPYC)."]}}